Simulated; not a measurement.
{"title": "Selective deposition: the packing of a layer of AcOH [acetic acid] on amorphous HfO₂ with 6.7 OH per nm²", "series": [{"series": "Selective deposition: a layer of AcOH [acetic acid] on each surface", "what_changes": "the surface"}, {"series": "Selective deposition: a layer of each inhibitor on amorphous HfO₂ with 6.7 OH per nm²", "what_changes": "the inhibitor"}], "layer": "a layer of C₂H₃O₂ from AcOH, held by O–Hf bonds, in place of some of the face's OH", "equation": "AcOH + OH* → C₂H₃O₂* + H₂O", "notation": "A star marks what is bound to the surface.", "method": {"slab": "The slab was cut from a glass that the learned potential PET-MAD-S 1.6 quenched from the melt, and that r²SCAN+rVV10 relaxed to zero stress. Its lower part is held, and carries three split water molecules. That potential placed the water, and annealed the slab, and r²SCAN+rVV10 then chose among several forms. For this record DFT relaxed all but the 49 held atoms of the slab's 105 (Hf₂₈H₁₄O₆₃), in a periodic cell of 11.05 by 10.82 Å at 92° (1.19 nm²) that is 30 Å high.", "dft": "Plane-wave PAW DFT, with a cutoff of 540 eV (around which the plane waves fade out), the Γ point alone, Gaussian smearing of 0.01 eV and a dipole correction. Each gas is one molecule in a box, at the same cutoff. Structures were converged on r²SCAN+rVV10's own forces, nearly always to 0.04 eV/Å, and to 0.1 unless a doubt says otherwise, by our optimiser, in which a learned potential only chooses the next point. Each energy is then a single point with a search for lower electronic states, magnetic ones included. The values in HSE06-D3(BJ), optB88-vdW, rev-vdW-DF2 and ωB97M-V are such single points on r²SCAN+rVV10's structures, and not those methods' own minima or saddles.", "form": "Its form is the product of a first reaction on the clean face: condensation of its O–H with the face's O–H group. Our rule on r²SCAN+rVV10's rates picked it as the likeliest to last, of the forms that were calculated.", "search": "Molecules were added one at a time, from 619 starts in all, which the potential PET-MAD (PET-MAD-S 1.6, learned from r²SCAN without spin), with D3(BJ) added, relaxed and ranked. In that search each took the lowest site that was left, and the earlier ones kept theirs, though DFT may have preferred other sites at each coverage. The best were also annealed from 450 K with a second learned potential. At each listed coverage DFT took a few steps from the best few of each search, and relaxed the lowest. A lower packing may exist.", "lower_forms": "In r²SCAN+rVV10, the search for a precursor's reactions on this layer found the layer with a hole 0.21 eV lower. In r²SCAN+rVV10, a start from the packing of an inhibitor with other tails found the cell with 1 molecule 0.10 eV lower, the cell with 2 molecules 0.45 eV lower, the cell with 3 molecules 0.68 eV lower, the cell with 4 molecules 0.72 eV lower, the cell with 5 molecules 0.38 eV lower, the cell with 6 molecules 0.31 eV lower and the cell with 7 molecules 0.20 eV lower. DFT relaxed each such form, in which molecules or protons have moved, and perhaps some of the face's own atoms and bonds. The energies below are the lowest forms', but the structures, their other properties and the run times are the first search's."}, "known_errors": ["This method's transition states missed our check against measurements: r²SCAN+rVV10 put 18 of 19, mostly of small molecules on silicon and metals, lower against the gas than experiments do, and was off by 0.38 eV on average (76% of their mean size, or 3.7 decades in a rate at 250 °C), and rev-vdW-DF2 by 0.30 eV (59%). A second check judged r²SCAN+rVV10's mean errors by pass marks that we fixed beforehand. Its measurements are mostly of small molecules, and its desorptions mostly of weakly bound ones, near 200 K. The 55 free-energy barriers to desorption from metals were 22% off, mostly too high, which passes, but is no better than guessing one value for all (rev-vdW-DF2 was 30% off, mostly too low, and misses). Without Au and Ag r²SCAN+rVV10's error is 32%, which would miss. The 31 on bare oxides and graphite were 18% off, which passes (rev-vdW-DF2 was 29% off, and misses). The 20 prefactors of desorption were 1.5 decades off, mostly too high, which only just passes, but is no better than guessing one value for all. The 16 free-energy barriers to a first reaction on metals were 26% off, mostly too low, which misses (rev-vdW-DF2 was 26% off, mostly too low, and misses). The 14 free-energy barriers to a layer's decomposition on metals were 51% off, mostly too high, which misses, and is no better than guessing one value for all (rev-vdW-DF2 was 50% off, and misses). The worst was four times too high, in a perfect layer that left its fragments no free site, and 3 more layers gave no value. The 10 chances that a precursor reacts at a collision were 4.2 decades off, too high in 8, which misses, and is no better than guessing one value for all (rev-vdW-DF2 was 4.0 decades off, too high in 8, and misses). About half of those references are our estimates from the dose that saturates a face, whereas the calculation is for its best site. The 12 chances that H₂ or CH₄ reacts at a collision with a metal were 1.6 decades off, too high in 12, which passes (rev-vdW-DF2 was 1.0 decades off, too high in 10, and passes). The 43 full layers' densities were 27% off, which misses. On metals the outcome was right for 42 of 43 molecules that react on heating, and 18 of 27 that leave whole, which misses. Another 5 of its slowest cases hadn't ended. No rate was checked for a precursor of Mo, Ru or Hf, on a native oxide, or for any precursor on a layer.", "Of 30 random early layers that were searched again, twice as hard and from another seed, 28 (nine on conductors) were compared in r²SCAN+rVV10, as the other two had since been given another form. The full layer's count changed in 10 (36%), by one molecule in seven and by two in three, so its density is rough. At the same coverage the mean energy of adding moved by 0.05 eV on average (4% of its mean size), either way. The first molecule's moved by over 0.1 eV in five, and by 0.69 eV (32%) at most.", "This is one patch of 1.2 nm² of one glass, whose sites differ from each other and from other patches'.", "Every molecule takes one form, that of the first on the clean face, and counts only if it lies about as close to the face as that. Later reactions, such as further bonds to the face or cross-links, are left out, as are the barriers to adding each molecule. The cell holds a whole number of molecules, so the density comes in steps of 0.84 per nm². A real layer has disorder and gaps that so small a cell can't show.", "Energies are electronic ones, extrapolated to no smearing, with no zero-point, thermal or entropy terms and no spin–orbit coupling. They hold for this slab and coverage, and the slab's size wasn't varied for this case.", "These are calculated steps on ideal slabs, and no forecast of whether or where a film grows, even where the methods agree. A rule that we built on such steps called 22 of 50 published cases of selective deposition rightly (44%), where always saying “no selectivity” gets 25."], "coverages": {"about": "An energy of adding is the equation's, for each molecule that was added since the row before, and is negative where that is favourable. Heights are those of each molecule's top atom above the clean face's four highest heavy atoms. The hidden share and the widest opening (a circle's diameter) are of the molecules' van der Waals spheres, seen from straight above. The spacing is the mean distance to the nearest molecule's foot. Charges are Bader's, for each molecule's largest fragment. All but the energies are r²SCAN+rVV10's.", "in_order": [{"molecules": 0, "per_nm2": 0.0, "protons_on_the_face": {"O–H": 8}, "dipole_e_Å": 0.45, "levels_from_the_vacuum_eV": {"highest_filled": -5.68, "lowest_empty": -1.4}}, {"molecules": 1, "per_nm2": 0.8, "energy_of_adding_eV": {"r²SCAN+rVV10": -0.66, "rev-vdW-DF2": -0.55, "optB88-vdW": -0.63, "HSE06-D3(BJ)": -0.63, "ωB97M-V": -0.67}, "bonds_to_the_face": {"O–Hf": {"for_each_molecule": 2.0, "mean_Å": 2.18}}, "heights_Å": [2.2], "spacing_Å": 10.8, "hidden_share": 0.14, "widest_opening_Å": 10.1, "charge_e": -0.75, "protons_on_the_face": {"O–H": 7}, "dipole_e_Å": 0.47, "levels_from_the_vacuum_eV": {"highest_filled": -5.73, "lowest_empty": -1.41}}, {"molecules": 2, "per_nm2": 1.7, "bonds_to_the_face": {"O–Hf": {"for_each_molecule": 1.5, "mean_Å": 2.23}, "C–Hf": {"for_each_molecule": 0.5, "mean_Å": 2.64}}, "hydrogen_bonds": {"the face's O–H to its O": {"for_each_molecule": 1.0, "mean_Å": 1.69}}, "heights_Å": [2.3, 4.1], "spacing_Å": 3.0, "hidden_share": 0.27, "widest_opening_Å": 8.2, "charge_e": -0.74, "protons_on_the_face": {"O–H": 6}, "dipole_e_Å": 0.46, "levels_from_the_vacuum_eV": {"highest_filled": -5.69, "lowest_empty": -1.4}}, {"molecules": 3, "per_nm2": 2.5, "bonds_to_the_face": {"O–Hf": {"for_each_molecule": 2.0, "mean_Å": 2.27}, "C–Hf": {"for_each_molecule": 0.7, "mean_Å": 2.7}}, "hydrogen_bonds": {"the face's O–H to its O": {"for_each_molecule": 0.7, "mean_Å": 1.76}}, "heights_Å": [2.1, 2.4, 4.1], "spacing_Å": 3.8, "hidden_share": 0.41, "widest_opening_Å": 6.2, "charge_e": -0.75, "protons_on_the_face": {"O–H": 5}, "dipole_e_Å": 0.54, "levels_from_the_vacuum_eV": {"highest_filled": -5.53, "lowest_empty": -1.33}}, {"molecules": 4, "per_nm2": 3.3, "bonds_to_the_face": {"O–Hf": {"for_each_molecule": 2.0, "mean_Å": 2.24}, "C–Hf": {"for_each_molecule": 0.5, "mean_Å": 2.66}}, "hydrogen_bonds": {"the face's O–H to its O": {"for_each_molecule": 0.5, "mean_Å": 1.82}}, "heights_Å": [2.1, 2.1, 2.4, 4.2], "spacing_Å": 3.3, "hidden_share": 0.52, "widest_opening_Å": 5.2, "charge_e": -0.74, "protons_on_the_face": {"O–H": 4}, "dipole_e_Å": 0.76, "levels_from_the_vacuum_eV": {"highest_filled": -5.33, "lowest_empty": -1.13}}, {"molecules": 5, "per_nm2": 4.2, "bonds_to_the_face": {"O–Hf": {"for_each_molecule": 2.0, "mean_Å": 2.23}, "C–Hf": {"for_each_molecule": 0.4, "mean_Å": 2.69}}, "hydrogen_bonds": {"the face's O–H to its O": {"for_each_molecule": 0.4, "mean_Å": 1.67}}, "heights_Å": [1.9, 2.0, 2.2, 2.6, 4.2], "spacing_Å": 3.3, "hidden_share": 0.72, "widest_opening_Å": 3.4, "charge_e": -0.74, "protons_on_the_face": {"O–H": 3}, "dipole_e_Å": 0.48, "levels_from_the_vacuum_eV": {"highest_filled": -5.56, "lowest_empty": -1.52}}, {"molecules": 6, "per_nm2": 5.0, "bonds_to_the_face": {"O–Hf": {"for_each_molecule": 2.2, "mean_Å": 2.23}, "C–Hf": {"for_each_molecule": 0.2, "mean_Å": 2.75}}, "hydrogen_bonds": {"the face's O–H to its O": {"for_each_molecule": 0.2, "mean_Å": 1.71}}, "heights_Å": [1.2, 1.8, 1.9, 2.3, 2.6, 4.2], "spacing_Å": 3.4, "hidden_share": 0.84, "widest_opening_Å": 2.0, "charge_e": -0.74, "protons_on_the_face": {"O–H": 2}, "dipole_e_Å": 0.65, "levels_from_the_vacuum_eV": {"highest_filled": -5.35, "lowest_empty": -1.55}}, {"molecules": 7, "per_nm2": 5.9, "bonds_to_the_face": {"C–Hf": {"for_each_molecule": 0.4, "mean_Å": 2.72}, "O–Hf": {"for_each_molecule": 2.6, "mean_Å": 2.28}}, "heights_Å": [1.1, 1.7, 2.3, 2.4, 2.6, 2.6, 2.8], "spacing_Å": 3.2, "hidden_share": 0.91, "widest_opening_Å": 1.7, "charge_e": -0.74, "protons_on_the_face": {"O–H": 1}, "dipole_e_Å": 1.0, "levels_from_the_vacuum_eV": {"highest_filled": -4.88, "lowest_empty": -0.95}}, {"molecules": 8, "is": "the full layer", "bonds_to_the_face": {"C–Hf": {"for_each_molecule": 0.2, "mean_Å": 2.74}, "O–Hf": {"for_each_molecule": 2.4, "mean_Å": 2.26}}, "heights_Å": [0.9, 1.0, 1.7, 2.1, 2.6, 2.7, 2.8, 4.0], "spacing_Å": 2.8, "hidden_share": 0.95, "widest_opening_Å": 0.8, "charge_e": -0.74, "dipole_e_Å": 0.71, "levels_from_the_vacuum_eV": {"highest_filled": -5.44, "lowest_empty": -1.53}}]}, "full_layer": {"criterion": "By our own criterion the layer is full once further molecules would each gain over 1.0 eV less than the first, on average. That is, roughly and within bounds of our own, how much more weakly a molecule could bind and still be taken up and stay at 200 °C.", "beyond": "The search saw no open site left of the sort that this form needs.", "count_by_each_method_among_the_listed_coverages": {"r²SCAN+rVV10": 7, "rev-vdW-DF2": 8, "optB88-vdW": 8, "HSE06-D3(BJ)": 7, "ωB97M-V": 7}}, "values": [{"quantity": "the energy of adding the first molecule", "eV": {"r²SCAN+rVV10": -0.66, "rev-vdW-DF2": -0.55, "optB88-vdW": -0.63, "HSE06-D3(BJ)": -0.63, "ωB97M-V": -0.67}, "agreement": "The slab's 5 methods with dispersion agree on the sign, and span 0.12 eV, or 18% of r²SCAN+rVV10's value."}, {"quantity": "the mean energy of adding a molecule, up to the full layer", "eV": {"r²SCAN+rVV10": -0.35, "rev-vdW-DF2": -0.26, "optB88-vdW": -0.37, "HSE06-D3(BJ)": -0.32, "ωB97M-V": -0.4}, "agreement": "The slab's 5 methods with dispersion agree on the sign, and span 0.14 eV, or 40% of r²SCAN+rVV10's value."}], "structure": {"about": "The full layer as r²SCAN+rVV10 relaxed it, in Å, without the hydrogens on carbon. The vacuum lies along +z.", "cell_in_the_plane": [[11.05, 0.0], [-0.3, 10.82]], "molecules": ["C 1.18 10.54 18.27; C 2.46 11.07 17.75; O 3.00 10.51 16.70; O 3.06 12.04 18.22", "C 0.66 3.20 19.54; C 1.40 3.33 18.25; O 0.95 2.77 17.22; O 2.45 4.05 18.25", "C 7.73 0.61 19.72; C 7.26 0.65 18.29; O 6.05 0.91 18.10; O 8.10 0.41 17.38", "C 5.00 8.74 18.05; C 5.47 8.82 16.64; O 5.64 7.75 16.01; O 5.73 9.97 16.13", "C 9.00 8.09 19.31; C 8.86 8.03 17.82; O 7.88 7.34 17.38; O 9.67 8.66 17.11", "C 13.02 6.92 19.77; C 12.57 6.67 18.36; O 11.40 6.52 18.05; O 13.54 6.62 17.44", "C 7.99 3.74 17.53; C 6.59 4.12 17.23; O 5.61 3.39 17.56; O 6.27 5.18 16.57", "C 5.36 6.47 20.96; C 5.67 5.72 19.68; O 4.69 5.72 18.81; O 6.75 5.19 19.51"], "atoms_of_the_face_that_they_are_bonded_to": "Hf 3.99 4.83 17.06; Hf 2.22 10.07 14.65; Hf 10.15 8.59 14.90; Hf 7.44 6.65 15.37; Hf 7.88 0.08 15.25; Hf 4.87 1.35 16.30; Hf 1.72 3.11 15.20; Hf 1.92 6.83 15.35"}, "notes_on_the_results": {"doubts": ["At 200 °C, with the inhibitor at 100 Pa and what it gives off at 0.1 Pa, this layer's free energy is about 0.3 eV a cell above that of a layer of 7 molecules, by r²SCAN+rVV10 and a lone molecule's thermal terms. So it would fill only with more of the inhibitor, or less of that gas."]}, "run_times": ["search for a layer's packing with the learned potential PET-MAD and D3(BJ), 9 runs (112 to 168 atoms): 4 to 539 s each on 32 vCPUs (AMD EPYC, Intel Xeon).", "r²SCAN+rVV10 relaxation, with the learned potential PET-MAD choosing the steps, 3 runs (105 to 140 atoms): 19 to 293 s each on 16 vCPUs (AMD EPYC).", "r²SCAN+rVV10 single point, with a search for lower electronic states, 11 runs (105 to 145 atoms): 115 to 180 s each on 16 vCPUs (AMD EPYC).", "anneals by molecular dynamics, and relaxations with a learned potential, and not DFT, 8 runs (110 to 145 atoms): 134 to 193 s each on one shared H100.", "r²SCAN+rVV10 start of a relaxation, with the learned potential PET-MAD choosing the steps, 40 runs (110 to 145 atoms): 41 to 132 s each on 16 vCPUs (AMD EPYC).", "r²SCAN+rVV10 relaxation of a molecule in the DFT code, with the learned potential PET-MAD choosing the steps, 2 runs (3 to 8 atoms): 16 to 28 s each on 8 vCPUs (AMD EPYC).", "r²SCAN+rVV10 single point of a molecule in the DFT code, with a search for lower electronic states, 2 runs (3 to 8 atoms): 13 to 28 s each on 8 vCPUs (AMD EPYC).", "search for a layer's weakest molecule with the learned potential PET-MAD and D3(BJ) (161 atoms): 148 s on 16 vCPUs (Intel Xeon).", "rev-vdW-DF2 single point, with a search for lower electronic states, 10 runs (105 to 145 atoms): 43 to 87 s each on 16 vCPUs (AMD EPYC).", "optB88-vdW single point, with a search for lower electronic states, 10 runs (105 to 145 atoms): 46 to 85 s each on 16 vCPUs (AMD EPYC).", "HSE06-D3(BJ) single point, with a search for lower electronic states, 10 runs (105 to 145 atoms): 18 to 24 s each on one H200.", "ωB97M-V single point, with a search for lower electronic states, 10 runs (105 to 145 atoms): 36 to 45 s each on one H200.", "rev-vdW-DF2 single point of a molecule in the DFT code, with a search for lower electronic states, 2 runs (3 to 8 atoms): 11 to 15 s each on 8 vCPUs (AMD EPYC).", "optB88-vdW single point of a molecule in the DFT code, with a search for lower electronic states, 2 runs (3 to 8 atoms): 10 to 16 s each on 8 vCPUs (AMD EPYC).", "HSE06-D3(BJ) single point of a molecule in the DFT code, with a search for lower electronic states, 2 runs (3 to 8 atoms): 10 to 19 s each on 8 vCPUs (AMD EPYC).", "ωB97M-V single point of a molecule in the DFT code, with a search for lower electronic states, 2 runs (3 to 8 atoms): 31 to 56 s each on 8 vCPUs (AMD EPYC)."]}